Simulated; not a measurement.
{"formula": "Mg3CdTe4", "space_group": "P-43m", "property": "Pockels effect", "method": {"name": "r²SCAN perturbation theory for χ⁽²⁾, the Raman tensors and the Born charges, and r²SCAN+rVV10 finite displacements for the vibrations at Γ, in a clamped cell at 0 K and at low optical frequency", "program": "The DFT code, with our own scripts for combining those by Veithen, Gonze and Ghosez's formula", "known_error": "In our tests on ten bulk crystals with gaps over 1.5 eV in r²SCAN, a main entry was typically 16% from the measured one and 0.6 to 1.3 times it, but three or four times off against films of AlN and GaN, and other entries were rougher."}, "notes": ["r is in Voigt's notation, with x, y and z along a, b and c. Symmetry gives the entries that aren't listed, and all change sign in the inverted crystal.", "Each largest value is over all polarisations of the light and directions of the field. The field's sense, which isn't given, is the one that makes r positive, and its parts' signs follow that.", "A field E changes the refractive index n by −n³rE/2.", "A direction in square brackets is a lattice vector's.", "The values leave out spin–orbit coupling.", "The remaining notes are on the crystal's structure and ground state.", "The gap in r²SCAN+rVV10 is typically 20 to 30% too narrow, by our tests.", "With spin–orbit coupling a gap in r²SCAN+rVV10 is usually too narrow, so it needn't be nearer the real one than the gap without."], "values": {"largest_r_pm_per_V": 3.02, "largest_n3r_pm_per_V": 38.8, "largest_n3r_over_the_permittivity_along_the_field_pm_per_V": 4.9, "of_the_largest_r": {"light_polarised": "along [111]", "field": "along [111]", "electrons_part_pm_per_V": 2.77, "ions_part_pm_per_V": 0.25, "clamped_permittivity_along_the_field": 7.91, "vibrations_that_give_most": [{"frequency_cm-1": 44, "part_pm_per_V": 0.49, "kinetic_energy": "59% on Te and 32% on Cd"}, {"frequency_cm-1": 244, "part_pm_per_V": -0.14, "kinetic_energy": "84% on Mg and 16% on Te"}, {"frequency_cm-1": 140, "part_pm_per_V": -0.13, "kinetic_energy": "51% on Cd and 49% on Te"}]}, "r_pm_per_V": {"r41": -2.61}, "electrons_parts_pm_per_V": {"r41": -2.4}, "ions_parts_pm_per_V": {"r41": -0.22}, "refractive_index": 2.343}, "structure": {"cell": {"a": 6.458}, "sites": [["Mg", "3c", 0, 0.5, 0.5], ["Cd", "1a", 0, 0, 0], ["Te", "4e", 0.253, 0.253, 0.253]], "relaxed_in": "r²SCAN+rVV10", "starting_structure": "an ordered model of a disordered alloy, made by putting other elements into a structure from the Materials Project or the Crystallography Open Database and relaxing it with the learned potential PET-OMat"}, "ground_state": {"method": "r²SCAN+rVV10", "program": "dft", "energy_above_hull_meV_per_atom": 2, "magnetic_order": "none"}, "notes_on_the_results": {"notes": ["The electrons' response keeps r²SCAN's own gap, which is about 2.5 eV on its k-mesh, though a mesh can miss the band edges. The cell is clamped, as above its acoustic resonances, so the part that a piezoelectric strain adds is left out.", "The product n³r is largest for about the same light and field as r.", "The ratio of n³r to the clamped permittivity along the field is largest for about the same light and field as r."]}, "run_times": {"this_property": ["r²SCAN DFPT Raman tensors and χ⁽²⁾ with their ground state (8 atoms, 4×4×4 k-mesh, 5×5×5 k-mesh for the density and further k-points of its own for the field's response): 61 s on 16 vCPUs (AMD EPYC).", "r²SCAN+rVV10 finite-difference Γ-point phonons with their ground state (8 atoms, 54 k-points): 14 s on 16 vCPUs (AMD EPYC).", "r²SCAN DFPT permittivity and Born charges with their ground state (8 atoms, 54 k-points, 54-point k-mesh for the density and further k-points of its own for the field's response): 31 s on 4 vCPUs (AMD EPYC).", "Together these used 22 vCPU-minutes."]}}